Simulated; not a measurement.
{"series": "Ions by the loss of Me from SiMe2(OH)ₙ, in the gas", "what_changes": "the number of OH ligands, n", "about": "These values are gathered from the members' own records, and the series may have further members that aren't given here. A pair of members is compared in the methods that have both. The methods disagree on it if two put it in opposite orders, each by more than any stated margin, and it's otherwise too close to tell if one is within that margin. Signs are counted likewise. A percentage is null where the mean size is within the margin. Agreement between methods doesn't show that they're right.", "quantities": [{"quantity": "the threshold at 0 K of dissociative attachment, with the electron on what is lost, in eV", "methods_and_checks": ["A threshold is the least energy that an electron has to bring for the parts at rest, with no barrier or resonance calculated, and a negative one means that the step gives out energy. Single points in PySCF, in a triple-zeta basis with diffuse functions (quadruple zeta for CCSD(T)), on ωB97X-D3(BJ) structures, with a shared spin–orbit shift and, unless the value is vertical, zero-point energy. A member may never have been made. Each ion has the lowest form that any start reached. Other isomers weren't searched for, and may lie lower. Thresholds of attachment aren't checked against measurements."], "members": [{"member": "e⁻ + SiMe2 → SiMe + CH3⁻", "ωB97M-V": 3.17, "PBE0-D3(BJ)": 3.13, "r²SCAN-D4": 3.04, "B2GP-PLYP-D3(BJ)": 3.11, "CCSD(T)": 3.08}, {"member": "e⁻ + SiMe2(OH) → SiMe(OH) + CH3⁻", "ωB97M-V": 2.05, "PBE0-D3(BJ)": 2.44, "r²SCAN-D4": 2.46, "B2GP-PLYP-D3(BJ)": 2.27, "CCSD(T)": 2.12}, {"member": "e⁻ + SiMe2(OH)2 → SiMe(OH)2 + CH3⁻", "ωB97M-V": 4.07, "PBE0-D3(BJ)": 3.97, "r²SCAN-D4": 3.85, "B2GP-PLYP-D3(BJ)": 4.01, "CCSD(T)": 4.01}], "agreement": {"margin": 0.05, "all methods": {"on_each_member's_sign": {"agree": 3, "disagree": 0}, "on_each_pair's_order": {"agree": 3, "disagree": 0}}, "PBE0-D3(BJ) against ωB97M-V": {"on_each_member's_sign": {"agree": 3, "disagree": 0}, "on_each_pair's_order": {"agree": 3, "disagree": 0}, "mean_difference": 0.0833, "mean_absolute_difference_as_percent_of_the_mean_size": 5.7, "mean_absolute_difference_in_changes_between_members_as_percent_of_their_mean_size": 24.3}, "r²SCAN-D4 against ωB97M-V": {"on_each_member's_sign": {"agree": 3, "disagree": 0}, "on_each_pair's_order": {"agree": 3, "disagree": 0}, "mean_difference": 0.02, "mean_absolute_difference_as_percent_of_the_mean_size": 8.2, "mean_absolute_difference_in_changes_between_members_as_percent_of_their_mean_size": 31.2}, "B2GP-PLYP-D3(BJ) against ωB97M-V": {"on_each_member's_sign": {"agree": 3, "disagree": 0}, "on_each_pair's_order": {"agree": 3, "disagree": 0}, "mean_difference": 0.0333, "mean_absolute_difference_as_percent_of_the_mean_size": 3.7, "mean_absolute_difference_in_changes_between_members_as_percent_of_their_mean_size": 13.9}, "CCSD(T) against ωB97M-V": {"on_each_member's_sign": {"agree": 3, "disagree": 0}, "on_each_pair's_order": {"agree": 3, "disagree": 0}, "mean_difference": -0.0267, "mean_absolute_difference_as_percent_of_the_mean_size": 2.4, "mean_absolute_difference_in_changes_between_members_as_percent_of_their_mean_size": 7.9}}}, {"quantity": "the threshold at 0 K of dissociative ionisation, in eV", "methods_and_checks": ["A threshold is the least energy that an electron has to bring for the parts at rest, with no barrier or resonance calculated, and a negative one means that the step gives out energy. Single points in PySCF, in a triple-zeta basis with diffuse functions (quadruple zeta for CCSD(T)), on ωB97X-D3(BJ) structures, with a shared spin–orbit shift and, unless the value is vertical, zero-point energy. A member may never have been made. Each ion has the lowest form that any start reached. Other isomers weren't searched for, and may lie lower. The check that follows covers only the members that are marked as within it. On 16 measured thresholds of dissociative ionisation (of halomethanes, three hydrides and three carbonyls), ωB97M-V is off by a mean of 0.25 eV (2.1%), which passes the limit of 3% that was set beforehand, as do its trends."], "members": [{"member": "e⁻ + SiMe2 → SiMe⁺ + CH3 + 2 e⁻", "ωB97M-V": 10.01, "PBE0-D3(BJ)": 10.15, "r²SCAN-D4": 10.08, "B2GP-PLYP-D3(BJ)": 10.01, "CCSD(T)": 10.15}, {"member": "e⁻ + SiMe2(OH) → SiMe(OH)⁺ + CH3 + 2 e⁻", "ωB97M-V": 10.27, "PBE0-D3(BJ)": 10.37, "r²SCAN-D4": 10.24, "B2GP-PLYP-D3(BJ)": 10.28, "CCSD(T)": 10.42}, {"member": "e⁻ + SiMe2(OH)2 → SiMe(OH)2⁺ + CH3 + 2 e⁻", "ωB97M-V": 10.31, "PBE0-D3(BJ)": 10.29, "r²SCAN-D4": 10.16, "B2GP-PLYP-D3(BJ)": 10.24, "CCSD(T)": 10.39}], "agreement": {"margin": 0.05, "all methods": {"on_each_member's_sign": {"agree": 3, "disagree": 0}, "on_each_pair's_order": {"agree": 2, "disagree": 0, "too_close_to_tell": 1}}, "PBE0-D3(BJ) against ωB97M-V": {"on_each_member's_sign": {"agree": 3, "disagree": 0}, "on_each_pair's_order": {"agree": 2, "disagree": 0, "too_close_to_tell": 1}, "mean_difference": 0.0733, "mean_absolute_difference_as_percent_of_the_mean_size": 0.8, "mean_absolute_difference_in_changes_between_members_as_percent_of_their_mean_size": 53.3}, "r²SCAN-D4 against ωB97M-V": {"on_each_member's_sign": {"agree": 3, "disagree": 0}, "on_each_pair's_order": {"agree": 2, "disagree": 0, "too_close_to_tell": 1}, "mean_difference": -0.0367, "mean_absolute_difference_as_percent_of_the_mean_size": 0.8, "mean_absolute_difference_in_changes_between_members_as_percent_of_their_mean_size": 73.3}, "B2GP-PLYP-D3(BJ) against ωB97M-V": {"on_each_member's_sign": {"agree": 3, "disagree": 0}, "on_each_pair's_order": {"agree": 2, "disagree": 0, "too_close_to_tell": 1}, "mean_difference": -0.02, "mean_absolute_difference_as_percent_of_the_mean_size": 0.3, "mean_absolute_difference_in_changes_between_members_as_percent_of_their_mean_size": 26.7}, "CCSD(T) against ωB97M-V": {"on_each_member's_sign": {"agree": 3, "disagree": 0}, "on_each_pair's_order": {"agree": 2, "disagree": 0, "too_close_to_tell": 1}, "mean_difference": 0.123, "mean_absolute_difference_as_percent_of_the_mean_size": 1.2, "mean_absolute_difference_in_changes_between_members_as_percent_of_their_mean_size": 23.3}}}, {"quantity": "the threshold at 0 K of dissociative attachment, with the electron on what remains, in eV", "methods_and_checks": ["A threshold is the least energy that an electron has to bring for the parts at rest, with no barrier or resonance calculated, and a negative one means that the step gives out energy. Single points in PySCF, in a triple-zeta basis with diffuse functions (quadruple zeta for CCSD(T)), on ωB97X-D3(BJ) structures, with a shared spin–orbit shift and, unless the value is vertical, zero-point energy. A member may never have been made. Each ion has the lowest form that any start reached. Other isomers weren't searched for, and may lie lower. Thresholds of attachment aren't checked against measurements."], "members": [{"member": "e⁻ + SiMe2 → SiMe⁻ + CH3", "ωB97M-V": 2.52, "PBE0-D3(BJ)": 2.16, "r²SCAN-D4": 1.91, "B2GP-PLYP-D3(BJ)": 2.31, "CCSD(T)": 2.3}, {"member": "e⁻ + SiMe2(OH) → SiMe(OH)⁻ + CH3", "ωB97M-V": 2.18, "PBE0-D3(BJ)": 2.21, "r²SCAN-D4": 2.09, "B2GP-PLYP-D3(BJ)": 2.22, "CCSD(T)": 2.14}, {"member": "e⁻ + SiMe2(OH)2 → SiMe(OH)2⁻ + CH3", "ωB97M-V": 2.99, "PBE0-D3(BJ)": 2.98, "r²SCAN-D4": 2.87, "B2GP-PLYP-D3(BJ)": 2.99, "CCSD(T)": 2.96}], "agreement": {"margin": 0.05, "all methods": {"on_each_member's_sign": {"agree": 3, "disagree": 0}, "on_each_pair's_order": {"agree": 2, "disagree": 1}}, "PBE0-D3(BJ) against ωB97M-V": {"on_each_member's_sign": {"agree": 3, "disagree": 0}, "on_each_pair's_order": {"agree": 2, "disagree": 0, "too_close_to_tell": 1}, "mean_difference": -0.113, "mean_absolute_difference_as_percent_of_the_mean_size": 5.2, "mean_absolute_difference_in_changes_between_members_as_percent_of_their_mean_size": 48.1}, "r²SCAN-D4 against ωB97M-V": {"on_each_member's_sign": {"agree": 3, "disagree": 0}, "on_each_pair's_order": {"agree": 2, "disagree": 1}, "mean_difference": -0.273, "mean_absolute_difference_as_percent_of_the_mean_size": 10.7, "mean_absolute_difference_in_changes_between_members_as_percent_of_their_mean_size": 64.2}, "B2GP-PLYP-D3(BJ) against ωB97M-V": {"on_each_member's_sign": {"agree": 3, "disagree": 0}, "on_each_pair's_order": {"agree": 3, "disagree": 0}, "mean_difference": -0.0567, "mean_absolute_difference_as_percent_of_the_mean_size": 3.3, "mean_absolute_difference_in_changes_between_members_as_percent_of_their_mean_size": 30.9}, "CCSD(T) against ωB97M-V": {"on_each_member's_sign": {"agree": 3, "disagree": 0}, "on_each_pair's_order": {"agree": 3, "disagree": 0}, "mean_difference": -0.0967, "mean_absolute_difference_as_percent_of_the_mean_size": 3.8, "mean_absolute_difference_in_changes_between_members_as_percent_of_their_mean_size": 23.5}}}]}